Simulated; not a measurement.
{"material": "amorphous SiO₂/largely crystalline HfO₂ with an oxide layer of 75% Ga and 25% Nb", "family": "dipole layers between amorphous silica and largely crystalline hafnia", "design": {"dopant": "Nb", "codopant": "Ga", "share": 75}, "added_cations_1e14_per_cm2": {"Ga": 5.44, "Nb": 1.81}, "method": "Learned potentials made this structure. NEP89 quenched the two films, and PET-MAD relaxed them, and then, with every mass set to 25 u, melted the middle of the stack at 5000 K, held it at 3200 K for 4.5 ps, cooled it to 1400 K in 9 ps and then to 100 K, and relaxed it. r²SCAN at 500 eV (PAW, Γ point, dipole correction) then relaxed it for up to 12 steps, towards 0.12 eV/Å. Atoms tagged 0 stayed where the potentials put them, and those tagged 2 moved as one body. The undoped stacks' and crystalline oxides' values were calculated beforehand in the DFT code, with the same PAW files. A threshold shift is the vacuum step of a blank, which is the same stack with a layer of HfO₂, less this stack's.", "check_against_measurements": "This method missed its check: for six elements, differences between mean shifts were 0.32 V off, where 0.25 was allowed and predicting no change gives 0.44. That supports a large change's direction, and not its size. The other quantities are unchecked. No measured shift was compared for Ga. No measured shift was compared for Nb.", "limits": "There is no silicon channel, gate metal or fixed charge, and the layer was put at the interface by hand. The potentials have no explicit long-range electrostatics. PET-MAD's energies favour large dipoles more than r²SCAN's do, so it probably exaggerates differences between layers. The slab's free faces can set its gap. The melt's height is fixed by an assumed volume for each oxide, which the added thickness mostly repeats.", "note": "This is one small glass. Its step scatters from glass to glass by 0.6 to 1.2 V, depending on the layer, so only the mean of many is a prediction. A state's shares are as the DFT code divides it among the atoms, and another division would give other shares.", "zero_of_the_shifts": "The blank only adds HfO₂ to HfO₂, which should shift nothing, yet its vacuum step lies 0.26 ± 0.05 V from that of the stack with no layer, for an unknown cause. So the zero of these shifts is unsure by about that much, and those from the blank were mostly more negative than the measured ones.", "threshold_shift_of_all_cells_V": {"mean": 0.107, "standard_error": 0.062, "cells": 126, "mean_from_the_stack_with_no_layer": 0.369}, "r2SCAN": {"vacuum_step_hafnia_less_silica_eV": -1.259, "slab_gap_eV": 3.586, "highest_filled_state_shares": {"O": 0.95, "Si": 0.0, "Hf": 0.03, "Ga": 0.01, "Nb": 0.01}, "lowest_empty_state_shares": {"O": 0.31, "Si": 0.0, "Hf": 0.06, "Ga": 0.02, "Nb": 0.62}, "threshold_shift_V": -0.566, "largest_force_left_eV_per_angstrom": 0.041, "dopants": {"Ga": {"effective_coordination_number": 3.88, "oxygen_bond_angstrom": 1.839, "share_of_its_oxygens_on_Si": 0.37, "share_of_its_oxygens_on_Hf": 0.42}, "Nb": {"effective_coordination_number": 5.58, "oxygen_bond_angstrom": 1.975, "share_of_its_oxygens_on_Si": 0.0, "share_of_its_oxygens_on_Hf": 0.73}}, "Si_O_Si_bridges": 44, "oxygens_on_one_Si": 8, "O_O_bonds": 0}, "structure_from_the_learned_potentials": {"cell_angstrom": [10.5, 10.5, 29.0], "elements": "O Si O O O O O O Si Si O O O Si O O O Si O O Si O O O Si Si O Si Si Si Si O O O O O O Si Si O Si O Si O O O O O Si Si O O O Si O O O Si O O Si O Si O O Si Si O O O O O Hf O O O Hf O O O O O O O O O Hf O Hf O O O O O O O Hf O O O O O Hf O Hf O O O Hf O Hf Hf Hf O O O Hf O Hf Hf O O O Hf Hf O Hf O Hf O O Hf O O O Hf O Hf Hf Hf O Hf O O O O Ga Ga O O Ga O O O Ga O Ga O O O Nb O Ga O Nb O", "tags": "1100001100011111010100011011000110001000100101011100010010010101011010002121112222112222121221221112211112122222121211112112212221221111121221111111111111111111111111", "positions_angstrom": [[10.259, 4.238, 11.984], [0.655, 1.283, 9.242], [7.84, 9.416, 5.691], [8.157, 5.403, 7.481], [1.144, 0.239, 5.938], [3.814, 4.537, 5.678], [7.623, 9.536, 10.531], [6.713, 1.026, 9.67], [5.002, 1.686, 6.214], [2.759, 5.348, 6.641], [5.724, 2.92, 5.468], [3.681, 0.837, 11.22], [5.012, 9.429, 10.136], [3.955, 9.734, 11.33], [7.451, 4.84, 11.662], [6.393, 7.264, 11.669], [7.448, 3.324, 8.989], [9.055, 5.194, 11.393], [1.737, 1.59, 8.06], [1.376, 0.342, 10.314], [8.158, 5.497, 5.853], [0.932, 2.723, 5.74], [3.029, 6.828, 6.06], [9.247, 5.115, 9.779], [1.145, 9.416, 11.025], [9.995, 9.21, 8.744], [10.332, 8.703, 10.278], [0.782, 3.037, 11.524], [6.322, 9.556, 6.257], [4.019, 7.942, 6.675], [8.679, 4.283, 8.531], [5.502, 5.611, 9.907], [9.301, 6.699, 11.963], [1.177, 5.092, 6.54], [6.14, 9.698, 7.875], [0.122, 8.522, 5.695], [0.8, 1.934, 12.724], [4.744, 5.787, 8.537], [5.435, 4.437, 5.922], [9.903, 0.354, 8.793], [6.034, 5.717, 11.447], [5.652, 0.36, 5.597], [0.051, 3.935, 6.318], [4.318, 2.764, 12.792], [9.838, 3.474, 7.713], [4.916, 2.905, 10.151], [8.956, 8.503, 7.731], [9.231, 0.682, 12.021], [0.007, 0.556, 13.053], [6.1, 2.417, 9.13], [4.578, 7.365, 8.112], [5.369, 8.294, 5.844], [9.338, 4.465, 5.364], [7.758, 0.106, 11.894], [8.583, 6.984, 5.453], [2.973, 9.179, 6.585], [0.147, 2.554, 10.095], [1.333, 9.26, 6.542], [5.412, 1.902, 7.759], [2.377, 3.258, 11.162], [9.041, 8.372, 6.109], [6.664, 1.192, 12.23], [1.845, 1.586, 6.44], [7.592, 9.381, 13.017], [5.596, 4.886, 7.484], [3.798, 2.446, 11.286], [6.333, 9.984, 9.457], [3.397, 1.702, 6.031], [2.638, 8.8, 11.01], [3.217, 5.222, 8.224], [0.969, 8.95, 8.098], [6.674, 5.241, 5.224], [6.577, 7.714, 23.35], [9.832, 0.442, 17.883], [0.033, 5.975, 23.724], [1.463, 6.082, 19.457], [8.236, 9.337, 18.564], [6.681, 2.408, 19.803], [2.475, 9.472, 23.771], [5.28, 9.463, 23.72], [2.794, 4.216, 21.947], [0.074, 4.227, 21.76], [4.198, 9.493, 20.084], [6.819, 6.033, 19.879], [2.476, 5.966, 23.765], [8.049, 0.717, 21.959], [6.575, 0.714, 23.347], [7.721, 9.468, 23.777], [0.481, 4.373, 19.562], [0.08, 0.718, 21.763], [5.646, 0.687, 14.758], [0.025, 2.479, 23.714], [2.799, 0.716, 21.956], [0.75, 9.688, 12.568], [5.33, 7.708, 21.762], [8.052, 7.721, 21.966], [8.229, 5.945, 18.401], [4.998, 5.171, 17.807], [1.792, 9.352, 16.678], [5.323, 4.213, 21.754], [2.469, 2.47, 23.766], [6.012, 3.65, 14.459], [5.717, 0.597, 19.669], [7.247, 5.784, 16.418], [0.783, 0.546, 16.26], [0.082, 7.732, 21.771], [1.341, 2.562, 20.09], [8.046, 4.222, 21.954], [3.914, 5.965, 22.237], [7.716, 2.468, 23.765], [9.164, 5.971, 22.25], [1.326, 4.22, 23.343], [5.436, 7.663, 19.677], [5.329, 0.71, 21.759], [9.469, 9.516, 20.132], [5.278, 5.959, 23.716], [3.012, 9.558, 18.184], [6.914, 2.423, 16.58], [0.34, 7.632, 19.706], [5.525, 7.081, 16.532], [5.274, 2.466, 23.713], [6.917, 7.756, 18.041], [2.653, 4.211, 14.556], [1.332, 7.721, 23.354], [1.326, 0.72, 23.348], [1.995, 0.948, 18.27], [3.915, 9.467, 22.242], [7.721, 5.964, 23.775], [9.159, 2.472, 22.24], [4.29, 5.985, 20.184], [0.031, 9.479, 23.734], [3.91, 2.467, 22.236], [4.232, 2.527, 19.974], [9.368, 2.183, 20.016], [7.261, 0.538, 18.202], [8.161, 2.417, 18.398], [5.94, 8.469, 15.327], [6.572, 4.215, 23.342], [0.385, 0.719, 19.667], [9.168, 9.471, 22.254], [2.8, 7.719, 21.959], [5.552, 4.394, 19.651], [4.652, 0.384, 17.877], [9.473, 5.959, 20.134], [6.76, 9.346, 19.984], [4.854, 5.618, 15.358], [8.007, 7.914, 11.882], [4.348, 4.554, 13.861], [0.514, 2.621, 16.184], [9.537, 4.246, 18.193], [5.329, 1.327, 16.451], [4.364, 2.926, 16.603], [4.782, 5.366, 12.346], [1.485, 9.299, 19.542], [5.838, 9.505, 13.92], [4.268, 7.929, 17.931], [5.841, 2.08, 13.56], [10.203, 0.351, 14.604], [7.106, 4.159, 18.252], [2.122, 3.887, 17.9], [2.291, 3.141, 16.017], [9.499, 7.669, 18.158], [2.778, 2.514, 18.915], [2.578, 1.329, 15.6], [6.05, 4.208, 16.415], [4.505, 9.357, 12.768]]}, "structure_after_r2SCAN": {"cell_angstrom": [10.5, 10.5, 29.0], "elements": "O Si O O O O O O Si Si O O O Si O O O Si O O Si O O O Si Si O Si Si Si Si O O O O O O Si Si O Si O Si O O O O O Si Si O O O Si O O O Si O O Si O Si O O Si Si O O O O O Hf O O O Hf O O O O O O O O O Hf O Hf O O O O O O O Hf O O O O O Hf O Hf O O O Hf O Hf Hf Hf O O O Hf O Hf Hf O O O Hf Hf O Hf O Hf O O Hf O O O Hf O Hf Hf Hf O Hf O O O O Ga Ga O O Ga O O O Ga O Ga O O O Nb O Ga O Nb O", "tags": "1100001100011111010100011011000110001000100101011100010010010101011010002121112222112222121221221112211112122222121211112112212221221111121221111111111111111111111111", "positions_angstrom": [[10.297, 4.165, 12.004], [0.68, 1.251, 9.249], [7.84, 9.416, 5.691], [8.157, 5.403, 7.481], [1.144, 0.239, 5.938], [3.814, 4.537, 5.678], [7.674, 9.471, 10.534], [6.759, 0.992, 9.643], [5.002, 1.686, 6.214], [2.759, 5.348, 6.641], [5.724, 2.92, 5.468], [3.722, 0.743, 11.213], [5.096, 9.353, 10.163], [4.001, 9.642, 11.324], [7.486, 4.762, 11.634], [6.384, 7.16, 11.729], [7.448, 3.324, 8.989], [9.096, 5.113, 11.398], [1.737, 1.59, 8.06], [1.417, 0.282, 10.281], [8.158, 5.497, 5.853], [0.932, 2.723, 5.74], [3.029, 6.828, 6.06], [9.285, 5.076, 9.782], [1.203, 9.35, 10.982], [9.995, 9.21, 8.744], [10.354, 8.672, 10.263], [0.832, 2.959, 11.572], [6.322, 9.556, 6.257], [4.019, 7.942, 6.675], [8.679, 4.283, 8.531], [5.461, 5.584, 9.933], [9.334, 6.619, 11.962], [1.177, 5.092, 6.54], [6.14, 9.698, 7.875], [0.122, 8.522, 5.695], [0.824, 1.849, 12.766], [4.744, 5.787, 8.537], [5.435, 4.437, 5.922], [9.903, 0.354, 8.793], [6.047, 5.61, 11.464], [5.652, 0.36, 5.597], [0.051, 3.935, 6.318], [4.402, 2.588, 12.856], [9.838, 3.474, 7.713], [4.955, 2.84, 10.196], [8.956, 8.503, 7.731], [9.283, 0.528, 12.158], [0.119, 0.428, 13.111], [6.119, 2.383, 9.136], [4.578, 7.365, 8.112], [5.369, 8.294, 5.844], [9.338, 4.465, 5.364], [7.818, -0.032, 11.945], [8.583, 6.984, 5.453], [2.973, 9.179, 6.585], [0.197, 2.504, 10.135], [1.333, 9.26, 6.542], [5.412, 1.902, 7.759], [2.436, 3.164, 11.244], [9.041, 8.372, 6.109], [6.712, 1.057, 12.205], [1.845, 1.586, 6.44], [7.613, 9.226, 13.034], [5.596, 4.886, 7.484], [3.859, 2.347, 11.34], [6.384, 9.951, 9.462], [3.397, 1.702, 6.031], [2.692, 8.723, 10.938], [3.217, 5.222, 8.224], [0.969, 8.95, 8.098], [6.674, 5.241, 5.224], [6.939, 7.399, 23.44], [10.185, 0.083, 17.961], [0.395, 5.66, 23.813], [1.79, 5.762, 19.566], [8.579, 9.032, 18.654], [7.027, 2.112, 19.894], [2.837, 9.156, 23.86], [5.642, 9.148, 23.81], [3.155, 3.901, 22.036], [0.436, 3.912, 21.85], [4.549, 9.195, 20.166], [7.163, 5.736, 19.928], [2.837, 5.65, 23.854], [8.411, 0.402, 22.049], [6.937, 0.399, 23.436], [8.083, 9.153, 23.866], [0.803, 4.051, 19.652], [0.442, 0.403, 21.853], [5.774, 0.437, 14.792], [0.387, 2.164, 23.804], [3.161, 0.401, 22.045], [0.874, 9.607, 12.538], [5.692, 7.393, 21.852], [8.414, 7.406, 22.056], [8.561, 5.637, 18.454], [5.299, 4.877, 17.901], [2.141, 9.08, 16.729], [5.685, 3.898, 21.844], [2.831, 2.155, 23.855], [6.18, 3.379, 14.531], [6.061, 0.289, 19.749], [7.523, 5.487, 16.468], [1.091, 0.249, 16.317], [0.444, 7.417, 21.86], [1.68, 2.239, 20.211], [8.408, 3.907, 22.043], [4.275, 5.65, 22.327], [8.078, 2.152, 23.855], [9.526, 5.656, 22.34], [1.688, 3.905, 23.433], [5.771, 7.365, 19.753], [5.69, 0.395, 21.849], [9.813, 9.201, 20.223], [5.64, 5.644, 23.805], [3.335, 9.256, 18.255], [7.138, 2.116, 16.658], [0.667, 7.309, 19.795], [5.828, 6.818, 16.595], [5.636, 2.151, 23.802], [7.234, 7.47, 18.086], [2.854, 3.993, 14.708], [1.693, 7.406, 23.443], [1.688, 0.405, 23.438], [2.335, 0.652, 18.359], [4.277, 9.152, 22.332], [8.083, 5.649, 23.864], [9.521, 2.156, 22.33], [4.645, 5.682, 20.274], [0.393, 9.164, 23.824], [4.272, 2.152, 22.326], [4.573, 2.219, 20.058], [9.709, 1.873, 20.075], [7.607, 0.239, 18.3], [8.472, 2.119, 18.48], [6.036, 8.167, 15.29], [6.933, 3.9, 23.432], [0.723, 0.404, 19.75], [9.53, 9.156, 22.344], [3.162, 7.404, 22.048], [5.89, 4.096, 19.737], [4.983, 0.077, 17.952], [9.801, 5.643, 20.214], [7.111, 9.035, 20.069], [5.097, 5.344, 15.472], [8.011, 7.79, 11.881], [4.531, 4.346, 13.964], [0.781, 2.314, 16.345], [9.85, 3.944, 18.273], [5.548, 1.06, 16.508], [4.597, 2.655, 16.732], [4.866, 5.174, 12.421], [1.82, 8.971, 19.606], [5.852, 9.266, 13.934], [4.592, 7.634, 18.018], [5.909, 1.844, 13.602], [10.455, 0.155, 14.675], [7.418, 3.856, 18.303], [2.386, 3.584, 18.043], [2.538, 2.881, 16.146], [9.825, 7.352, 18.247], [3.104, 2.213, 19.023], [2.856, 1.081, 15.66], [6.311, 3.93, 16.499], [4.509, 9.26, 12.781]]}, "run_times": ["melt and quench of 2 cells with the learned potential PET-MAD, 64 runs (166 atoms): 2,062 to 4,913 s each on 4 vCPUs (AMD EPYC, Intel Xeon).", "r²SCAN relaxation, 128 runs (166 atoms): 105 to 1,262 s each on 16 vCPUs (AMD EPYC, Intel Xeon).", "HSE06 single point, 4 runs (166 atoms): 441 to 734 s each on 16 vCPUs (AMD EPYC)."]}